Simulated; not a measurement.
{"formula": "Cs2RuBr5Cl", "space_group": "I4mm", "property": "magnetocrystalline anisotropy and orbital moments", "method": {"name": "r²SCAN with spin–orbit coupling, by second variation with a local stand-in for r²SCAN's exchange–correlation kernel in the spins' response", "program": "dft", "known_error": "Our tests hardly cover such a crystal, and so don't give its error."}, "notes": ["In the calculated order, spins are opposed in all of the Ru–Ru pairs at 7.40 Å and in none at 7.53 Å. The real crystal's pattern can be another.", "Orbital moments are means over a site's atoms, within atomic spheres, in second variation, and positive where parallel to the atom's spin.", "With 4d and 5d ions we have set three insulators against measurements, whose sizes are uncertain by a factor of two or three. For SrRu₂O₆ and NaOsO₃ r²SCAN gave the measured easy axis, but a smaller size, by up to about five times, or fifteen with canting left out. For (NH₄)₂ReF₆, with rubidium standing in for its ammonium, it gave about twice the size that a powder's susceptibility suggests, and the other sign.", "The finest k-mesh has 256 points, with 307 empty bands and a smearing of 0.05 eV.", "The anisotropy is for 0 K, and includes the dipolar energy. We haven't tested the orbital moments against measurements.", "An element's sites are numbered as they come in the structure.", "The remaining notes are on the crystal's structure and ground state.", "Without a U, the gap in r²SCAN+rVV10 of a compound with moments on an open d shell can be several times too narrow.", "r²SCAN+rVV10 can choose the wrong magnetic order, or give one to a crystal that really has none."], "caution": "Some of these results are doubtful; see the notes after them.", "structure": {"cell": {"a": 7.527, "c": 10.282}, "sites": [["Cs", "4b", 0, 0.5, 0], ["Ru", "2a", 0, 0, 0.2492], ["Br", "2a", 0, 0, 0.4892], ["Br", "8c", 0.2362, 0.2362, 0.2499], ["Cl", "2a", 0, 0, 0.0234]], "relaxed_in": "r²SCAN+rVV10", "starting_structure": "a calculated one from the Alexandria database"}, "values": {"anisotropy_constant_MJ_per_m3": -4.02, "anisotropy_energy_meV_per_magnetic_atom": -7.3, "easy_plane_at_right_angles_to": "c", "direction_is_clear_of_the_known_error": null, "orbital_moments_μB": {"spins along c": {"Ru": 0.016, "Br1": 0.007, "Br2": -0.002, "Cl": 0.0}, "spins along a": {"Ru": 0.179, "Br1": 0.005, "Br2": 0.009, "Cl": 0.002}}}, "ground_state": {"method": "r²SCAN+rVV10", "program": "dft", "energy_above_hull_meV_per_atom": 3, "magnetic_order": "antiferromagnetic"}, "notes_on_the_results": {"notes": ["These values may be far off, even in sign, since it is an insulator whose Ru has 3 of one spin's d orbitals, and 1 of the other's, over 80% full. In a 4d or 5d ion with four d electrons, spin–orbit coupling may really cancel the moment.", "Spin–orbit coupling is added to the collinear state by second variation. In r²SCAN the spin moments within atomic spheres are Ru ±1.36, Br1 ±0.06, Cl ±0.08 μB. Without spin–orbit coupling, and on a rough k-mesh, the gap is about 0.3 eV.", "The spins come out lying in the plane at right angles to c. Along c they cost 7.30 meV per magnetic atom more, so K = −4.02 MJ/m³.", "In meV per magnetic atom, the energy along a less that along c is made of −7.30 from spin–orbit coupling in second variation and +0.00 from the dipolar fields of every atom's moment, an anion's too (without a sample's shape). Half the change in each element's spin–orbit energy is Cs +0.39, Ru −6.24, Br −1.16, Cl −0.23. That splits what two elements cause together equally between them, and would add up to the first part if second order were exact.", "The DFT code's own check of how the spins respond is poor here, so second variation may be far off a self-consistent result.", "The remaining notes are on the crystal's structure and ground state.", "The ground state leaves out spin–orbit coupling, which is strong on Ru, and can change or remove the moments, and with them the order and any gap."]}, "run_times": {"this_property": ["r²SCAN single point with force-theorem magnetic anisotropy, 2 runs (18 atoms, 32 k-points, spin-polarised): 2.7 min and 9.8 min (256-point k-mesh for the non-self-consistent bands) on 16 vCPUs (Intel Xeon).", "pymatgen, Ewald sums of magnetic dipoles: 1 s on 4 vCPUs (AMD EPYC).", "Together these used 3.3 vCPU-hours."]}}